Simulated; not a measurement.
{"formula": "Mg6ZnAl2", "space_group": "P-62m", "property": "relaxed structure and formation energy", "method": {"name": "r²SCAN", "program": "dft", "known_error": "On alloys and other crystals with few anions or none in our tests, it missed measured formation enthalpies by 0.05 eV per atom and volumes by 1.5% on average. Its competing phases and elements may have used any of our builds. Put on one zero, their energies agreed within 0.13 meV per atom in nine of ten, but about one magnetic run in fifty ended in another state."}, "notes": ["A learned potential took the relaxation's first steps, and DFT finished it. No distortion of lower symmetry was looked for, except any that an order of spins or orbitals brings, so the crystal may be unstable against one.", "The hull is built from a list of measured and predicted phases of these elements, in the same method. Most of those were relaxed by a learned potential and then loosely by DFT, which in a few left the potential's cell as it was.", "The states at the Fermi level are averaged over about 0.1 eV.", "A label such as Mg1 counts that element's sites, in the structure's order.", "The formation energy is relative to hcp Mg, hcp Zn and fcc Al.", "Our list of phases has no other structure of this formula, so none was compared."], "structure": {"cell": {"a": 8.016, "c": 3.216}, "sites": [["Mg", "3f", 0.3741, 0, 0], ["Mg", "3g", 0.7202, 0, 0.5], ["Zn", "1a", 0, 0, 0], ["Al", "2d", "1/3", "2/3", 0.5]], "relaxed_in": "r²SCAN", "before_relaxation": {"source": "a calculated one from the Alexandria database", "space_group": "P-62m", "cell": {"a": 8.23, "c": 3.113}, "sites": [["Mg", "3f", 0.3705, 0, 0], ["Mg", "3g", 0.7155, 0, 0.5], ["Zn", "1a", 0, 0, 0], ["Al", "2d", "1/3", "2/3", 0.5]]}}, "values": {"formation_energy_eV_per_atom": -0.017, "energy_above_hull_meV_per_atom": 23, "cohesive_energy_eV_per_atom": 2.12, "band_gap_eV": 0.0, "states_at_fermi_level_per_eV_per_atom": 0.45, "unenhanced_sommerfeld_coefficient_mJ_per_K2_per_mol_of_atoms": 1.06, "density_g_per_cm3": 2.46, "volume_Å3_per_atom": 19.88, "magnetic_order": "none", "dimensions_of_bonding": 3, "is_polar": false, "nearest_neighbours_Å": {"Mg–Zn": 2.76, "Mg–Al": 2.91}, "neighbours": {"Mg1": "4 Al at 2.99 Å, 1 Zn at 3.00 Å and 8 Mg (4 at 3.14, 2 at 3.21 and 2 at 3.22 Å)", "Mg2": "2 Zn at 2.76 Å, 2 Al at 2.91 Å and 8 Mg (4 at 3.14, 2 at 3.21 and 2 at 3.22 Å) [anticuboctahedron]", "Zn": "9 Mg (6 at 2.76 and 3 at 3.00 Å) and 2 Zn at 3.22 Å", "Al": "9 Mg (3 at 2.91 and 6 at 2.99 Å) and 2 Al at 3.22 Å"}, "lowest_mixture_of_other_formulas": [{"formula": "Mg3Al2", "space_group": "P4_132", "share_of_atoms": 0.417, "formation_energy_eV_per_atom": -0.018, "structure_is_from": "OQMD"}, {"formula": "Mg3Zn2Al", "space_group": "Fd-3m", "share_of_atoms": 0.333, "formation_energy_eV_per_atom": -0.094, "structure_is_by_analogy": true}, {"formula": "Mg", "share_of_atoms": 0.25}], "energy_above_that_mixture_meV_per_atom": 23}, "notes_on_the_results": {"notes": ["The relaxed crystal is itself among the listed phases, one from Alexandria.", "No lower state came from starting with parallel or opposed spins."]}, "run_times": {"relaxation_and_ground_state": ["The learned potential PET-MAD, first guess at the structure, which DFT may not use (9 atoms): 20 s on 4 vCPUs (Intel Xeon).", "r²SCAN single point, 8 runs (9 atoms): from 9 s (275 k-points, light settings) to 18 s (275 k-points, spin-polarised, light settings) on 4 vCPUs (AMD EPYC), summing to 1.9 min.", "r²SCAN single point, 3 runs (18 atoms, spin-polarised, light settings): from 7 s (150 k-points) to 14 s (198 k-points) on 16 vCPUs (AMD EPYC), summing to 30 s.", "r²SCAN relaxation (9 atoms, 300 k-points, 11 steps): 31 s on 4 vCPUs (AMD EPYC).", "r²SCAN relaxation (9 atoms, 735 k-points, 6 steps): 12 s on 16 vCPUs (AMD EPYC).", "r²SCAN single point with band energies (9 atoms, 300 k-points, bands at 118 k-points): 21 s on 4 vCPUs (AMD EPYC).", "Together these used 23 vCPU-minutes."]}}